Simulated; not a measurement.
{"formula": "Sr3YFeO6", "space_group": "R-3c", "property": "surface energy and band edges", "of": {"face": "(1 0 -1 1)", "terminations": ["O, with SrY at 0.25 Å beneath it as cut", "Sr, with O at 0.18 Å beneath it as cut"]}, "method": {"name": "r²SCAN+U (U = 2.5 eV on Fe) on a slab", "program": "dft"}, "notes": ["The cut breaks 21.6 Sr–O (2.53 to 2.75 Å), 4.3 Y–O (2.27 Å) and 2.2 Fe–O (2.06 Å) bonds per nm², for the two new faces together.", "The slab's two sides differ, so its energy and stress are their means, and any pair of numbers is in the order of the terminations.", "With a U, the d or f electrons at a face may have several states, and no other was sought.", "The slab is bare and stoichiometric. A learned potential (PET-OMat) chose its cut.", "The remaining notes are on the crystal's structure and ground state.", "In our tests on oxides, the gap in r²SCAN with a U missed measured ones by 0.5 eV on average, and was about as often too wide as too narrow.", "r²SCAN+U can choose the wrong magnetic order, or give one to a crystal that really has none."], "caution": "Some of these results are doubtful; see the notes after them.", "values": {"mean_surface_energy_J_per_m2": null, "ionisation_energy_eV": null, "electron_affinity_eV": null}, "structure": {"cell": {"a": 9.804, "c": 11.37}, "sites": [["Sr", "18e", 0.3664, 0, 0.25], ["Fe", "6b", 0, 0, 0], ["Y", "6a", 0, 0, 0.25], ["O", "36f", 0.021, 0.176, 0.3889]], "relaxed_in": "r²SCAN+U (U = 2.5 eV on Fe)", "starting_structure": "a guess, made by putting other elements into a known structure and scaling its cell", "slab": {"atoms": 132, "thickness_A": 20.4, "surface_cell": {"a": 9.46, "b": 9.8, "gamma": 90.0}}}, "ground_state": {"method": "r²SCAN+U", "program": "dft", "energy_above_hull_meV_per_atom": 27, "magnetic_order": "antiferromagnetic"}, "notes_on_the_results": {"notes": ["As cut, the slab has an electric field inside, from a polar cut or from charge that passes between its sides, and it wasn't relaxed. Another termination of this face needn't have one. Such a field tilts a slab's levels, and makes its energy depend on its thickness. So its figures are unreliable, and none is given as a value."], "on_the_method": {"known_error": "None applies, since it gives no value."}}, "run_times": {"this_property": ["The learned potential PET-OMat, first guess at the structure, which DFT may not use (44 atoms): 9 s on 4 vCPUs (AMD EPYC).", "The learned potential PET-OMat, screening and relaxations of candidate slabs, 4 runs: from 60 s (at most 96 atoms, 1 face) to 6.4 min (at most 200 atoms, 7 faces) on 16 vCPUs, summing to 11 min.", "r²SCAN+U relaxation in a fixed cell, 6 runs (spin-polarised, cell with vacuum): from 3.3 min (88 atoms, 4 k-points, 8 steps) to 11 min (220 atoms, 4 k-points, 4 steps) on 16 vCPUs, summing to 44 min.", "r²SCAN+U relaxation in a fixed cell (132 atoms, 16 k-points, spin-polarised, cell with vacuum, 9 steps): 12 min on 32 vCPUs (AMD EPYC).", "r²SCAN+U single point, 16 runs (spin-polarised): from 35 s (44 atoms, 30 k-points) to 17 min (88 atoms, 36 k-points, cell with vacuum) on 16 vCPUs, summing to 1.9 h.", "r²SCAN+U single point, 5 runs (spin-polarised): from 6.1 min (44 atoms, 360 k-points) to 30 min (132 atoms, 36 k-points, cell with vacuum) on 32 vCPUs, summing to 87 min.", "r²SCAN+U single point with band energies, 3 runs (spin-polarised): from 10 s (44 atoms, 16 k-points, bands at 1 k-point) to 9.9 min (220 atoms, 6 k-points, bands at 14 k-points, cell with vacuum) on 16 vCPUs (AMD EPYC), summing to 17 min.", "HSE06 single point with band energies (44 atoms, 16 k-points, bands at 2 k-points, spin-polarised): 3.1 min on 32 vCPUs (Intel Xeon).", "HSE06 single point, 2 runs (spin-polarised, cell with vacuum): 4.8 min (88 atoms, 4 k-points) and 13 min (132 atoms, 2 k-points) on 16 vCPUs.", "HSE06 single point, with its SCF unconverged (88 atoms, 9 k-points, spin-polarised, cell with vacuum): 20 min on 32 vCPUs (AMD EPYC).", "HSE06 single point, unfinished (88 atoms, 9 k-points, spin-polarised, cell with vacuum): 20 h on 32 vCPUs (Intel Xeon).", "Together these used 759 vCPU-hours.", "These runs were for 5 cuts of its faces together."]}}